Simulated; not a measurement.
{"formula": "CaPd3Si2", "space_group": "C2/m", "property": "relaxed structure and formation energy", "method": {"name": "r²SCAN", "program": "dft", "known_error": "On alloys and other crystals with few anions or none in our tests, it missed measured formation enthalpies by 0.05 eV per atom and volumes by 1.5% on average. Its competing phases and elements may have used any of our builds. Put on one zero, their energies agreed within 0.13 meV per atom in nine of ten, but about one magnetic run in fifty ended in another state."}, "notes": ["A learned potential took the relaxation's first steps, and DFT finished it. No distortion of lower symmetry was looked for, except any that an order of spins or orbitals brings, so the crystal may be unstable against one.", "The hull is built from a list of measured and predicted phases of these elements, in the same method. Most of those were relaxed by a learned potential and then loosely by DFT, which in a few left the potential's cell as it was.", "In our tests the cohesive energies of 22 transition metals missed by 0.4 eV per atom on average, and a compound carries its elements' errors in proportion.", "The states at the Fermi level are averaged over about 0.1 eV.", "A label such as Ca1 counts that element's sites, in the structure's order.", "The formation energy is relative to fcc Ca, fcc Pd (ferromagnetic in r²SCAN, unlike the real metal; the moments lower that metal by about 10 meV per Pd atom) and diamond Si."], "structure": {"cell": {"a": 16.174, "b": 3.974, "c": 9.887, "beta": 107.96}, "sites": [["Ca", "2a", 0, 0, 0], ["Ca", "4i", 0.1568, 0, 0.6969], ["Pd", "2d", 0, 0.5, 0.5], ["Pd", "4i", 0.039, 0, 0.3273], ["Pd", "4i", 0.219, 0, 0.3944], ["Pd", "4i", 0.3223, 0, 0.0387], ["Pd", "4i", 0.3752, 0, 0.799], ["Si", "4i", 0.198, 0, 0.1299], ["Si", "4i", 0.3629, 0, 0.5528], ["Si", "4i", 0.4633, 0, 0.2241]], "relaxed_in": "r²SCAN", "before_relaxation": {"source": "a calculated one from the Alexandria database", "space_group": "C2/m", "cell": {"a": 16.331, "b": 3.985, "c": 9.96, "beta": 107.95}, "sites": [["Ca", "2a", 0, 0, 0], ["Ca", "4i", 0.1565, 0, 0.6962], ["Pd", "2d", 0, 0.5, 0.5], ["Pd", "4i", 0.0386, 0, 0.3269], ["Pd", "4i", 0.2191, 0, 0.3938], ["Pd", "4i", 0.3219, 0, 0.0386], ["Pd", "4i", 0.3765, 0, 0.8006], ["Si", "4i", 0.1981, 0, 0.1309], ["Si", "4i", 0.3628, 0, 0.5525], ["Si", "4i", 0.4626, 0, 0.2224]]}}, "values": {"formation_energy_eV_per_atom": -0.789, "energy_above_hull_meV_per_atom": 25, "cohesive_energy_eV_per_atom": 4.74, "band_gap_eV": 0.0, "states_at_fermi_level_per_eV_per_atom": 0.4, "unenhanced_sommerfeld_coefficient_mJ_per_K2_per_mol_of_atoms": 0.93, "density_g_per_cm3": 6.85, "volume_Å3_per_atom": 16.79, "magnetic_order": "none", "dimensions_of_bonding": 3, "is_polar": false, "nearest_neighbours_Å": {"Pd–Si": 2.37, "Ca–Si": 3.04}, "neighbours": {"Ca1": "6 Si (2 at 3.06 and 4 at 3.17 Å) and 6 Pd (4 at 3.08 and 2 at 3.10 Å)", "Ca2": "6 Si (2 at 3.04, 2 at 3.11 and 2 at 3.15 Å) and 11 Pd at 3.10 to 3.61 Å", "Pd1": "4 Si (2 at 2.43 and 2 at 2.61 Å), 4 Pd at 2.82 Å and 4 Ca at 3.34 Å", "Pd2": "4 Si (2 at 2.39 and 2 at 2.59 Å), 5 Pd (1 at 2.78, 2 at 2.82 and 2 at 2.92 Å) and 3 Ca (2 at 3.10 and 1 at 3.56 Å)", "Pd3": "4 Si (1 at 2.37 and 3 at 2.53 Å), 5 Pd (1 at 2.78, 2 at 2.83 and 2 at 2.85 Å) and 3 Ca (2 at 3.15 and 1 at 3.44 Å)", "Pd4": "4 Si (1 at 2.44, 1 at 2.45 and 2 at 2.55 Å), 3 Pd (1 at 2.76 and 2 at 2.98 Å) and 2 Ca at 3.22 Å", "Pd5": "4 Si (1 at 2.38, 2 at 2.52 and 1 at 2.69 Å), 5 Pd (1 at 2.76, 2 at 2.85 and 2 at 2.92 Å) and 3 Ca (2 at 3.08 and 1 at 3.36 Å)", "Si1": "6 Pd at 2.44 to 2.55 Å and 3 Ca (1 at 3.06 and 2 at 3.15 Å)", "Si2": "7 Pd at 2.37 to 2.59 Å, 1 Si at 2.99 Å and 2 Ca at 3.11 Å", "Si3": "5 Pd at 2.39 to 2.69 Å, 1 Si at 2.99 Å and 4 Ca (2 at 3.04 and 2 at 3.17 Å)"}, "shortest_distances_of_other_pairs_Å": {"Ca–Ca": 3.97}, "lowest_mixture_of_other_formulas": [{"formula": "Ca2Pd7Si4", "space_group": "Pmn2_1", "share_of_atoms": 0.722, "formation_energy_eV_per_atom": -0.803, "structure_is_by_analogy": true}, {"formula": "CaPd2Si2", "space_group": "I4/mmm", "share_of_atoms": 0.278, "formation_energy_eV_per_atom": -0.815, "structure_is_from": "the Materials Project"}], "energy_above_that_mixture_meV_per_atom": 18}, "notes_on_the_results": {"notes": ["The crystal lies 25 meV per atom above another structure of this formula, one built by analogy with a form of NaPd₃Si₂, in space group Imm2. That structure has a formation energy of −0.814 eV per atom and 16.7 Å³ per atom, and is listed with 12 atoms in its primitive cell. On its own mesh of k-points, that structure's gap is zero in r²SCAN.", "The relaxed crystal is itself among the listed phases, one from Alexandria.", "No lower state came from starting with parallel or opposed spins."]}, "run_times": {"relaxation_and_ground_state": ["The learned potential PET-MAD, first guess at the structure, which DFT may not use (18 atoms): 10 s on 4 vCPUs (Intel Xeon).", "r²SCAN single point, 9 runs: from 16 s (18 atoms, 120 k-points, spin-polarised, light settings) to 2.1 min (36 atoms, 60 k-points, spin-polarised, light settings) on 4 vCPUs, summing to 7.7 min.", "r²SCAN single point, 2 runs (18 atoms): 15 s (120 k-points, spin-polarised, light settings) and 25 s (375 k-points) on 16 vCPUs.", "r²SCAN relaxation, 2 runs (18 atoms): 20 s (144 k-points, 5 steps) and 38 s (375 k-points, 3 steps) on 16 vCPUs.", "r²SCAN single point with band energies (18 atoms, 144 k-points, bands at 214 k-points): 3 s on one H100 GPU.", "Together these used 58 vCPU-minutes and 3 s of an H100."]}}